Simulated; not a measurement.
{"formula": "K2CrOF5", "space_group": "Cmcm", "property": "band gap and magnetic moments under pressure", "method": {"name": "r²SCAN+U (U = 1 eV on Cr), from cells of slightly less and more volume with the shape and atoms relaxed, at 0 K", "program": "dft", "known_error": "In our tests of r²SCAN on nine mostly stiff crystals without moments, the gap's dE/d ln V was on average 1.0 eV from the measured one and its dE/dP 7 meV per GPa, though a soft crystal's error per GPa can be many times that, and those tests say nothing of a magnet's slopes."}, "notes": ["The remaining notes are on the crystal's structure and ground state.", "In our tests on five chlorides and bromides, the gap in r²SCAN with a U was up to 1.5 eV too narrow. We have tested no fluoride, whose gap may be several eV too narrow.", "r²SCAN+U can choose the wrong magnetic order, or give one to a crystal that really has none."], "caution": "Some of these results are doubtful; see the notes after them.", "structure": {"cell": {"a": 8.482, "b": 7.763, "c": 8.202}, "sites": [["K", "8e", 0.217, 0, 0], ["Cr", "4c", 0, 0.2928, 0.25], ["O", "4c", 0, 0.4945, 0.25], ["F", "4c", 0, 0.0427, 0.25], ["F", "8f", 0, 0.2665, 0.0269], ["F", "8g", 0.2161, 0.265, 0.25]], "relaxed_in": "r²SCAN+U (U = 1 eV on Cr)", "starting_structure": "a calculated one from the Materials Project"}, "values": {"gap_slope_with_pressure_meV_per_GPa": 12.0, "gap_slope_with_log_volume_eV": -0.27, "least_direct_gap_slope_with_log_volume_eV": -0.27, "log_moment_slope_with_log_volume": 0.05, "hydrostatic_bulk_modulus_GPa": 22.7}, "ground_state": {"method": "r²SCAN+U", "program": "dft", "energy_above_hull_meV_per_atom": 52, "band_gap_eV": 2.18, "magnetic_order": "antiferromagnetic", "kind_of_order_is_decided_in_this_method": false}, "notes_on_the_results": {"notes": ["With 2% less and more volume (steps of 0.02 in ln V), and the shape and atoms relaxed, in the same magnetic order, the pressure changes by +0.48 and −0.43 GPa, which is a bulk modulus of 22.7 GPa. Each 1% of volume changes a by 0.44%, b by 0.37% and c by 0.20%.", "The r²SCAN+U gap changes by +6 meV when squeezed and by −5 meV when stretched, so dE/d ln V is −0.27 eV and dE/dP is 12.0 meV per GPa.", "The gap stays direct, so the least direct gap has nearly the same slope.", "The integral of the spin density's size, which is 0.19 μB per atom, changes by −0.10% when squeezed and by +0.09% when stretched, so d ln m/d ln V is 0.05.", "A slope of under 1 eV in the volume is within the method's error, so even its sign is unsure.", "The remaining notes are on the crystal's structure and ground state.", "The crystal's relaxation began in space group C2/c with 18 atoms in the primitive cell, and ended within 0.03 Å of the higher symmetry of space group Cmcm.", "The magnetic order is undecided, since the lowest states are too close to rank with confidence.", "The gap depends on the order: in r²SCAN+U and on the same k-points, another state, with a net moment of 1.0 μB per formula unit, has a gap that is 0.18 eV narrower."]}, "run_times": {"this_property": ["r²SCAN+U relaxation in a fixed cell, 6 runs (18 atoms, 150 k-points, spin-polarised): from 22 s (1 step) to 81 s (6 steps) on 16 vCPUs (AMD EPYC), summing to 4.7 min.", "r²SCAN+U single point with band energies, 3 runs (18 atoms, 150 k-points, bands at 41 k-points, spin-polarised): 27 to 34 s each on 16 vCPUs (AMD EPYC), summing to 91 s.", "Together these used 99 vCPU-minutes."]}}